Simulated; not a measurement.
{"formula": "HoNi4Au", "space_group": "F-43m", "property": "magnetic ground state among collinear orders", "method": {"name": "r²SCAN", "program": "our DFT code", "known_error": "On metals of V to Ni other than oxides and halides in our tests, it told rightly whether a magnet has a net moment or is an antiferromagnet in 82 of 96, made strong magnets' net moments 14% too large on average, and gave moments to 13 of 22 that have no magnetic order. Its competing phases and elements may have used one too. Put on one zero, their energies agreed within 0.13 meV per atom in nine of ten, but about one magnetic run in fifty ended in another state."}, "notes": ["The moments are spins alone, and a site's is that within a sphere whose radius is about 0.4 of its atom's shortest bond.", "The values with spin–orbit coupling rest on a further run, with no atom moved and the spins started along c. All the others leave it out. That run, and the one without it on the same k-points, are VASP's in r²SCAN, since our DFT code can't add it with our PAW files that hold 4f electrons in the core. VASP's hold them there too.", "Moments that are too large can reverse the polarisation's sign, as they do in iron.", "Ho is calculated as trivalent, with its 4f electrons held in the core, so their moment and levels are left out. Its PAW file is pslibrary's, regenerated with an added f projector that was set by agreement with VASP.", "In our tests r²SCAN made most magnetic metals' net moments too large, a few by over half. A weak moment can be several times too large, and even a large one may not be real.", "The ground state's values with spin–orbit coupling are our DFT code's without it, plus the changes that VASP finds in r²SCAN, since our DFT code can't add it with our PAW files that hold 4f electrons in the core."], "caution": "Some of these results are doubtful; see the notes after them.", "values": {"magnetic_order_without_4f_moments": "ferromagnetic", "kind_of_order_is_decided_in_this_method": true, "net_moment_without_4f_moments_μB_per_formula_unit": 1.36, "magnetisation_without_4f_moments_T": 0.19, "site_moments_without_4f_moments_μB": {"Ho": -0.06, "Ni": 0.41}, "spin_polarisation_at_fermi_level_percent_without_4f_moments": -70, "with_spin_orbit": {"sizes_of_spin_moments_without_4f_moments_μB": {"Ni": 0.36}, "net_spin_moment_without_4f_moments_μB_per_formula_unit": 1.19}, "without_it_on_the_same_k_points": {"sizes_of_spin_moments_without_4f_moments_μB": {"Ni": 0.34}, "net_spin_moment_without_4f_moments_μB_per_formula_unit": 1.12}, "list_of_orders": [{"order": "parallel spins", "energy_meV_per_magnetic_atom": 0}, {"order": "no moments", "energy_meV_per_magnetic_atom": 3.1}]}, "structure": {"cell": {"a": 6.894}, "sites": [["Ho", "4a", 0, 0, 0], ["Ni", "16e", 0.6241, 0.6241, 0.6241], ["Au", "4c", 0.25, 0.25, 0.25]], "relaxed_in": "r²SCAN", "starting_structure": "a calculated one from the Materials Project"}, "ground_state": {"method": "r²SCAN", "program": "our DFT code", "energy_above_hull_meV_per_atom": 16}, "notes_on_the_results": {"notes": ["By their coarse meshes of k-points, the list's energies can be several meV off.", "The polarisation is averaged over about 0.1 eV, and is negative since it favours the minority spin.", "DFT often gives a metal weak moments, outside its 4f shells, that the real one lacks, so this one's may not be real.", "This is the lowest state found from nine collinear starts. The list's distances and energies, per Ni, are from rougher runs with fewer k-points, on the structure relaxed from parallel spins. With the two compared states relaxed and with the full k-points, the best other state lies 6.9 meV per Ni higher."]}}